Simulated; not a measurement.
{"formula": "Tl5BrF4", "space_group": "C2/m", "property": "spin–orbit splittings at the band edges", "method": {"name": "r²SCAN with spin–orbit coupling", "program": "dft", "known_error": "In our tests on 11 semiconductors with no atom heavier than tellurium, r²SCAN's split-off energies were typically 5% under the measured ones (in Carrier and Wei, arXiv:cond-mat/0403409), while its gaps are usually too narrow, and its spin splittings have had only one test against measurement (Sakano et al., arXiv:1205.3005)."}, "notes": ["The bands, and so the gap, were made self-consistent with spin–orbit coupling, with no atom moved.", "The crystal has an inversion, which with time reversal keeps every level twofold, so no band's spins are split.", "Coordinates of k are in the reciprocal axes of the conventional cell.", "The remaining notes are on the crystal's structure and ground state.", "Without spin–orbit coupling, the gap in r²SCAN+rVV10 of a halide of Tl or Pb is typically about 10% too narrow.", "With spin–orbit coupling a gap in r²SCAN+rVV10 is usually too narrow, so it needn't be nearer the real one than the gap without."], "values": {"r²SCAN_gap_without_the_coupling_eV": 2.08, "r²SCAN_gap_with_the_coupling_eV": 1.9, "valence_top_at": "Γ", "conduction_bottom_at": "zone-boundary point k = (0.5, 0.5, −0.5)", "valence_spin_splitting_meV": 0, "valence_spin_splitting_coefficient_α_eV_Å": 0, "conduction_spin_splitting_meV": 0, "conduction_spin_splitting_coefficient_α_eV_Å": 0}, "structure": {"cell": {"a": 12.84, "b": 3.937, "c": 10.35, "beta": 117.66}, "sites": [["Tl", "2a", 0, 0, 0], ["Tl", "4i", 0.1943, 0, 0.8285], ["Tl", "4i", 0.3625, 0, 0.6266], ["Br", "2c", 0, 0, 0.5], ["F", "4i", 0.2047, 0, 0.2494], ["F", "4i", 0.4477, 0, 0.1501]], "relaxed_in": "r²SCAN+rVV10", "starting_structure": "a calculated one from the Alexandria database"}, "ground_state": {"method": "r²SCAN+rVV10", "program": "dft", "energy_above_hull_meV_per_atom": 61, "magnetic_order": "none"}, "notes_on_the_results": {"notes": ["Without the coupling, neither edge is a threefold level that lies clear of the other bands, so no split-off energy is given."]}, "run_times": {"this_property": ["r²SCAN single point, 2 runs (10 atoms): 7 s (36 k-points) and 14 s (180 k-points) on 4 vCPUs (Intel Xeon).", "r²SCAN single point with band energies (10 atoms, 36 k-points, bands at 105 k-points): 7 s on 16 vCPUs (Intel Xeon).", "r²SCAN single point with band energies (10 atoms, 36 k-points, bands at 28 k-points): 11 s on 4 vCPUs (Intel Xeon).", "r²SCAN+SOC single point with band energies (10 atoms, 36 k-points, with a search for the band edges over many further k-points): 9 s on 16 vCPUs (Intel Xeon).", "Together these used 6.4 vCPU-minutes."]}}